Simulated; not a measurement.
{"formula": "Ga2Te3", "space_group": "Cc", "property": "Bader charges", "method": {"name": "r²SCAN+rVV10, with Bader's analysis of the density", "program": "our DFT code", "known_error": "In our tests on over 100 crystals, our DFT code's and VASP's mean charges of an element differed by 0.01 e in the median, and by about 0.3 e at most, in perchlorates, where our DFT code's match a calculation with all the electrons."}, "notes": ["A Bader charge is not an oxidation state: in a salt it's usually smaller, and in an alloy it also counts how the atoms share the space.", "Our own script averages the atoms' charges, and gives any maximum of the density on a bond between two like atoms of a non-metal or metalloid to those atoms.", "The values leave out spin–orbit coupling.", "The remaining notes are on the crystal's structure and ground state.", "Without spin–orbit coupling, a narrow gap in r²SCAN+rVV10 of a compound of Sb, Te, Hg or Tl can be too wide as well as too narrow.", "With spin–orbit coupling a gap in r²SCAN+rVV10 is usually too narrow, so it needn't be nearer the real one than the gap without."], "structure": {"cell": {"a": 7.231, "b": 12.634, "c": 7.21, "beta": 108.83}, "sites": [["Ga", "4a", 0, 0.0866, 0], ["Ga", "4a", 0.0283, 0.2497, 0.5032], ["Te", "4a", 0.1275, 0.4176, 0.3581], ["Te", "4a", 0.1384, 0.2637, 0.8915], ["Te", "4a", 0.1697, 0.0772, 0.3873]], "relaxed_in": "r²SCAN+rVV10", "starting_structure": "a calculated one from the Materials Project"}, "values": {"mean_charges_e": {"Ga": 0.67, "Te": -0.45}, "mean_basin_volumes_Å3": {"Ga": 18.2, "Te": 39.8}}, "ground_state": {"method": "r²SCAN+rVV10", "program": "our DFT code", "energy_above_hull_meV_per_atom": 0, "magnetic_order": "none"}, "run_times": {"this_property": ["Our DFT code, r²SCAN+rVV10 single point with Bader charges (10 atoms, 5×5×5 k-mesh): 15 s on 16 vCPUs (AMD EPYC)."]}}